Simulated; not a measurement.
{"formula": "Nd2ThS5", "space_group": "Pnma", "property": "Bader charges", "method": {"name": "r²SCAN, with Bader's analysis of the density", "program": "our DFT code", "known_error": "In our tests on ten compounds of lanthanides with 4f in the core, our DFT code's charge on the lanthanide was 0.03 to 0.08 e higher than VASP's, and no other element's differed by more."}, "notes": ["Sites are numbered by element in the order of the structure's list, and are given only where an element's atoms differ by 0.05 e or more.", "A Bader charge is not an oxidation state: in a salt it's usually smaller, and in an alloy it also counts how the atoms share the space.", "Our own script averages the atoms' charges, and gives any maximum of the density on a bond between two like atoms of a non-metal or metalloid to those atoms.", "The values leave out spin–orbit coupling.", "The remaining notes are on the crystal's structure and ground state.", "Nd is calculated as trivalent, with its 4f electrons held in the core, so their moment and levels are left out. Its PAW file is pslibrary's, regenerated with an added f projector that was set by agreement with VASP.", "The gap in r²SCAN is typically 20 to 30% too narrow, by our tests.", "The ground state's values with spin–orbit coupling are our DFT code's without it, plus the changes that VASP finds in r²SCAN, since our DFT code can't add it with our PAW files that hold 4f electrons in the core."], "values": {"mean_charges_e": {"Nd": 1.98, "Th": 2.37, "S": -1.27}, "charges_of_unlike_sites_e": {"S1": -1.31, "S2": -1.29, "S3": -1.29, "S4": -1.22}, "mean_basin_volumes_Å3": {"Nd": 18.9, "Th": 19.8, "S": 26.3}}, "structure": {"cell": {"a": 12.113, "b": 8.243, "c": 7.583}, "sites": [["Nd", "8d", 0.1783, 0.0005, 0.0172], ["Th", "4c", 0.4912, 0.25, 0.0754], ["S", "4c", 0.2165, 0.25, 0.2986], ["S", "4c", 0.3141, 0.25, 0.8265], ["S", "4c", 0.4988, 0.25, 0.4583], ["S", "8d", 0.1011, 0.0423, 0.6607]], "relaxed_in": "r²SCAN", "starting_structure": "a calculated one from the Materials Project"}, "ground_state": {"method": "r²SCAN", "program": "our DFT code", "energy_above_hull_meV_per_atom": 0, "magnetic_order_without_4f_moments": "none"}, "run_times": {"this_property": ["Our DFT code, r²SCAN single point with Bader charges (32 atoms, 75 k-points): 26 s on 16 vCPUs (AMD EPYC)."]}}